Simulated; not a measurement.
{"formula": "Sr2PtZrO6", "space_group": "Fm-3m", "property": "spin–orbit splittings at the band edges", "method": {"name": "r²SCAN with spin–orbit coupling", "program": "dft", "known_error": "In our tests on 11 semiconductors with no atom heavier than tellurium, r²SCAN's split-off energies were typically 5% under the measured ones (in Carrier and Wei, arXiv:cond-mat/0403409), while its gaps are usually too narrow, and its spin splittings have had only one test against measurement (Sakano et al., arXiv:1205.3005)."}, "notes": ["The bands, and so the gap, were made self-consistent with spin–orbit coupling, with no atom moved.", "The crystal has an inversion, which with time reversal keeps every level twofold, so no band's spins are split.", "The remaining notes are on the crystal's structure and ground state.", "In our tests on compounds of Rh, Ir, Pd, Pt or Au with oxygen or a halogen, the gap in r²SCAN was typically 30 to 50% narrower than HSE06's, which may itself be too wide.", "With spin–orbit coupling a gap in r²SCAN is usually too narrow, so it needn't be nearer the real one than the gap without."], "structure": {"cell": {"a": 8.078}, "sites": [["Sr", "8c", 0.25, 0.25, 0.25], ["Pt", "4a", 0, 0, 0], ["Zr", "4b", 0.5, 0.5, 0.5], ["O", "24e", 0.246, 0, 0]], "relaxed_in": "r²SCAN", "starting_structure": "a calculated one from the Alexandria database"}, "values": {"r²SCAN_gap_without_the_coupling_eV": 2.25, "r²SCAN_gap_with_the_coupling_eV": 2.12, "valence_top_at": "X", "conduction_bottom_at": "Γ", "valence_spin_splitting_meV": 0, "valence_spin_splitting_coefficient_α_eV_Å": 0, "conduction_spin_splitting_meV": 0, "conduction_spin_splitting_coefficient_α_eV_Å": 0}, "ground_state": {"method": "r²SCAN", "program": "dft", "energy_above_hull_meV_per_atom": 0, "magnetic_order": "none"}, "notes_on_the_results": {"notes": ["Without the coupling, neither edge is a threefold level that lies clear of the other bands, so no split-off energy is given."]}, "run_times": {"this_property": ["r²SCAN+SOC single point with band energies (10 atoms, 4×4×4 k-mesh, with a search for the band edges over many further k-points): 7 s on 16 vCPUs (AMD EPYC)."]}}